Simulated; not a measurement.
{"formula": "RhInGa", "space_group": "Pnma", "property": "orbital make-up of the electronic states", "method": {"name": "r²SCAN, with Löwdin's projections of the states", "program": "our DFT code", "known_error": "In our tests on 61 crystals, our DFT code and VASP agreed within 0.05 eV on a centre and 1 point on a share nine times in ten, but another choice of orbitals often changes a share by 10 to 60% of itself, and typically moves a centre by 0.1 eV, or by 0.3 for an early metal's d and 0.7 for a metal's p."}, "notes": ["Our DFT code projects the states on free atoms' orbitals, made orthogonal by Löwdin's method, and our own script averages over energy, so counts and shares are approximate.", "A shell's centre is the mean energy of the middle 80% of its filled states, over all its element's atoms, and its marks are the means around their 10% and 90% points. Its count includes its share of the bonds, so a formally empty shell has one too.", "Energies are from the Fermi level, and states are counted down to −12 eV, or −17 for In 5s, In 5p, Ga 4s and Ga 4p. A shell may have gaps between its marks, so its centre is a mean and needn't be a level. Weight in a distant band can pull a mark far out, and the centre too.", "Densities of states are of both spins, and are converged to about 5%, except beside narrow peaks and in dips. Those at the Fermi level are averaged over about 0.1 eV, so beside a steep edge they take in its tail.", "The rest of the states lies in shells that aren't named, such as most elements' outer s, or in no orbital, as between the atoms. Most metals' empty p shells aren't projected on, so their neighbours' counts and shares take in part of that weight.", "These states are calculated without spin–orbit coupling, which would split In 5p."], "structure": {"cell": {"a": 6.136, "b": 3.941, "c": 8.368}, "sites": [["Rh", "4c", 0.2337, 0.25, 0.1585], ["In", "4c", 0.4486, 0.25, 0.8467], ["Ga", "4c", 0.3589, 0.25, 0.4604]], "relaxed_in": "r²SCAN", "starting_structure": "a calculated one from the Alexandria database"}, "values": {"filled_shells": {"Rh 4d": {"electrons_per_atom": 8.4, "centre_eV": -2.59, "lower_mark_eV": -4.5, "upper_mark_eV": -1.3}, "In 5s": {"electrons_per_atom": 1.0, "centre_eV": -5.79, "lower_mark_eV": -9.1, "upper_mark_eV": -1.8}, "In 5p": {"electrons_per_atom": 1.9, "centre_eV": -3.82, "lower_mark_eV": -8.5, "upper_mark_eV": -0.7}, "Ga 4s": {"electrons_per_atom": 1.0, "centre_eV": -6.85, "lower_mark_eV": -9.8, "upper_mark_eV": -2.6}, "Ga 4p": {"electrons_per_atom": 2.1, "centre_eV": -3.93, "lower_mark_eV": -8.1, "upper_mark_eV": -0.8}}, "states_at_the_fermi_level_per_eV_per_atom": 0.3, "mean_states_per_eV_per_atom_in_ranges_from_the_fermi_level": {"−1.5 to 0 eV": 0.47, "−0.3 to 0 eV": 0.33, "0 to 0.3 eV": 0.28, "0 to 1.5 eV": 0.28}, "shares_at_the_fermi_level_percent": {"Rh 4d": 37, "In 5p": 24, "Ga 4p": 24, "In 5s": 7, "Ga 4s": 4, "the rest": 5}, "states_at_the_fermi_level_per_eV_per_atom_of_its_element": {"Rh 4d": 0.33, "In 5s": 0.058, "In 5p": 0.22, "Ga 4s": 0.033, "Ga 4p": 0.21}}, "ground_state": {"method": "r²SCAN", "program": "our DFT code", "energy_above_hull_meV_per_atom": 25, "magnetic_order": "none"}, "notes_on_the_results": {"notes": ["Within 1.5 eV of the Fermi level the density of states, per eV and atom and averaged over about 0.1 eV, is highest (0.93) at the lower end of that range. Within 1.5 eV of the Fermi level it is lowest (0.24) at +0.70 eV."]}, "run_times": {"this_property": ["Our DFT code, r²SCAN single point with density of states (12 atoms, 270 k-points, 1,496-point k-mesh for the density of states): 34 s on 16 vCPUs (AMD EPYC)."]}}